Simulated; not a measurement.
{"formula": "MnTiVSe2S2", "space_group": "Cm", "property": "effective masses", "method": {"name": "r²SCAN without spin–orbit coupling or phonons, as the bare bands' conductivity masses, averaged over each edge's carriers at 300 K", "program": "The DFT code and BoltzTraP2 26.3.1", "known_error": "We have no test on magnets or on bands as narrow as its holes', whose masses depend strongly on the functional, and whose real carriers often hop as small polarons."}, "notes": ["A carrier's mass is the harmonic mean over directions.", "The distance to the next band is the least at one k-point, among the states within 0.1 eV of the edge.", "The masses are averaged over magnetic domains.", "The moments are held in their order, which a real crystal may have lost at 300 K. Another order, even of nearly the same energy, can halve or double a heavy mass.", "The remaining notes are on the crystal's structure and ground state.", "r²SCAN can choose the wrong magnetic order, or give one to a crystal that really has none."], "caution": "Some of these results are doubtful; see the notes after them.", "values": {"electron_mass_mₑ": 1.7, "electron_masses_by_direction_mₑ": {"along b": 0.66, "at 3° from a": 4.2, "at 3° from the normal to the ab plane": 20}, "electron_density_of_states_mass_mₑ": 5.3, "effective_density_of_conduction_states_at_300_K_per_cm3": 3.1e+20, "distance_to_the_next_conduction_band_of_its_spin_eV": 0.34, "hole_mass_mₑ": 3.4, "hole_masses_by_direction_mₑ": {"along b": 1.8, "at 10° from the normal to the ab plane": 4.1, "at 10° from a": 14}, "hole_density_of_states_mass_mₑ": 6.4, "effective_density_of_valence_states_at_300_K_per_cm3": 4.1e+20, "distance_to_the_next_valence_band_of_its_spin_eV": 0.08}, "structure": {"cell": {"a": 13.544, "b": 3.576, "c": 6.207, "beta": 116.62}, "sites": [["Mn", "2a", 0, 0, 0], ["Ti", "2a", 0.2604, 0, 0.2179], ["V", "2a", 0.748, 0, 0.7925], ["Se", "2a", 0.3682, 0, 0.7051], ["Se", "2a", 0.6399, 0, 0.3158], ["S", "2a", 0.1303, 0, 0.8142], ["S", "2a", 0.8782, 0, 0.2145]], "relaxed_in": "r²SCAN", "starting_structure": "a calculated one from the Open Quantum Materials Database"}, "ground_state": {"method": "r²SCAN", "program": "dft", "energy_above_hull_meV_per_atom": 0, "magnetic_order": "antiferromagnetic"}, "notes_on_the_results": {"notes": ["The gap of these bands, 0.41 eV, is well under HSE06's, 0.96, but HSE06 can overstate the gaps of such compounds, so either may be the nearer.", "The real crystal may be a metal, without these band edges.", "The magnetic cell is twice as large as the crystal's primitive cell. That folds the bands, so the next band can be the same one, brought from another wavevector.", "The remaining notes are on the crystal's structure and ground state.", "In its magnetic order, a distortion shifts atoms by up to 0.01 Å, which is averaged out in the structure that is given.", "Without a U, the gap in r²SCAN of a compound with moments on an open d shell can be several times too narrow."]}, "run_times": {"this_property": ["r²SCAN single point with band energies, 6 runs (14 atoms, 384 k-points, spin-polarised): from 56 s (bands at 2 k-points) to 2.2 min (bands at 320 k-points) on 16 vCPUs (AMD EPYC), summing to 10 min.", "BoltzTraP2, band interpolation and Boltzmann transport (14 atoms, 10 bands, 646 irreducible k-points): 11 s on 4 vCPUs (Intel Xeon).", "Together these used 2.8 vCPU-hours."]}}